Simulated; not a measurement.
{"formula": "IrBiSb", "space_group": "P2_1/c", "property": "relaxed structure and formation energy", "method": {"name": "r²SCAN", "program": "dft", "known_error": "On compounds other than oxides and halides in our tests, it missed measured formation enthalpies by 0.06 eV per atom and volumes by 1.6% on average. Its competing phases and elements may have used any of our builds. Put on one zero, their energies agreed within 0.13 meV per atom in nine of ten, but about one magnetic run in fifty ended in another state."}, "notes": ["A learned potential took the relaxation's first steps, and DFT finished it. No distortion of lower symmetry was looked for, except any that an order of spins or orbitals brings, so the crystal may be unstable against one.", "The hull is built from a list of measured and predicted phases of these elements, in the same method. Most of those were relaxed by a learned potential and then loosely by DFT, which in a few left the potential's cell as it was.", "In our tests the cohesive energies of 22 transition metals missed by 0.4 eV per atom on average, and a compound carries its elements' errors in proportion.", "Without spin–orbit coupling, which lowers free atoms of Tl, Pb, Bi and Po, the cohesive energy is too high.", "The states at the Fermi level are averaged over about 0.1 eV.", "The formation energy is relative to fcc Ir, rhombohedral Bi and rhombohedral Sb."], "structure": {"cell": {"a": 6.6, "b": 5.805, "c": 7.591, "beta": 96.49}, "sites": [["Ir", "4e", 0.214, 0.0007, 0.116], ["Bi", "4e", 0.4345, 0.731, 0.8992], ["Sb", "4e", 0.0628, 0.1861, 0.3891]], "relaxed_in": "r²SCAN", "before_relaxation": {"source": "a calculated one from the Alexandria database", "space_group": "P2_1/c", "cell": {"a": 6.65, "b": 5.858, "c": 7.638, "beta": 96.69}, "sites": [["Ir", "4e", 0.2133, 0.0011, 0.1154], ["Bi", "4e", 0.4342, 0.7326, 0.899], ["Sb", "4e", 0.0632, 0.1854, 0.3885]]}}, "values": {"formation_energy_eV_per_atom": -0.189, "energy_above_hull_meV_per_atom": 73, "cohesive_energy_eV_per_atom": 4.17, "band_gap_eV": 0.0, "states_at_fermi_level_per_eV_per_atom": 0.14, "unenhanced_sommerfeld_coefficient_mJ_per_K2_per_mol_of_atoms": 0.33, "density_g_per_cm3": 12.02, "volume_Å3_per_atom": 24.08, "magnetic_order": "none", "formation_energy_with_spin_orbit_eV_per_atom": -0.144, "band_gap_with_spin_orbit_eV": 0.0, "states_at_fermi_level_with_spin_orbit_per_eV_per_atom": 0.17, "dimensions_of_bonding": 3, "is_polar": false, "nearest_neighbours_Å": {"Ir–Sb": 2.58, "Ir–Bi": 2.8}, "neighbours": {"Ir": "3 Sb (1 at 2.58, 1 at 2.62 and 1 at 2.63 Å), 3 Bi (2 at 2.80 and 1 at 2.81 Å) and 1 Ir at 3.15 Å", "Bi": "3 Ir (2 at 2.80 and 1 at 2.81 Å) and 1 Bi at 3.16 Å", "Sb": "3 Ir (1 at 2.58, 1 at 2.62 and 1 at 2.63 Å) and 1 Sb at 2.92 Å"}, "shortest_distances_of_other_pairs_Å": {"Bi–Sb": 3.44}, "lowest_mixture_of_other_formulas": [{"formula": "IrBi2", "space_group": "P2_1/c", "share_of_atoms": 0.5, "formation_energy_eV_per_atom": -0.058, "structure_is_from": "the Materials Project"}, {"formula": "IrSb2", "space_group": "P2_1/c", "share_of_atoms": 0.5, "formation_energy_eV_per_atom": -0.434, "structure_is_from": "the Materials Project"}], "energy_above_that_mixture_meV_per_atom": 57}, "notes_on_the_results": {"notes": ["The values with spin–orbit coupling rest on a further run, with no atom moved. All the others leave it out. In our tests on four compounds of Pb, formation energies lay 0.12 eV per atom below measured enthalpies on average without the coupling, and 0.03 below with it. The coupling's change in the states at the Fermi level is only rough, above all near a band's edge, since its tetrahedra aren't corrected for the bands' curvature.", "The crystal lies 73 meV per atom above another structure of this formula, one from Alexandria in space group P2_1/c too but with its atoms arranged differently. That structure has a formation energy of −0.263 eV per atom and 23.7 Å³ per atom, and is listed with 12 atoms in its primitive cell. On its own mesh of k-points, that structure's gap is 0.2 eV in r²SCAN (a full calculation, which looks between those k-points, may find it up to 1 eV narrower, or closed).", "No lower state came from starting with parallel spins.", "It has no gap, as the valence and conduction bands overlap, by at least 0.25 eV.", "With spin–orbit coupling it has no gap, as the valence and conduction bands overlap by at least 0.18 eV. Without it there is none, as they overlap by at least 0.25 eV. The two overlaps come from different k-points, so a change in them needn't all be the coupling's."]}, "run_times": {"relaxation_and_ground_state": ["The learned potential PET-MAD, first guess at the structure, which DFT may not use (12 atoms): 17 s on 4 vCPUs (AMD EPYC).", "r²SCAN single point, 2 runs (12 atoms): 40 s (36 k-points, spin-polarised) and 61 s (120 k-points, light settings) on 4 vCPUs (Intel Xeon).", "r²SCAN single point, 3 runs (12 atoms): from 6 s (120 k-points, spin-polarised, light settings) to 22 s (336 k-points) on 16 vCPUs, summing to 43 s.", "r²SCAN relaxation (12 atoms, 150 k-points, 7 steps): 46 s on 16 vCPUs (Intel Xeon).", "r²SCAN single point with band energies, 3 runs (12 atoms, 160 k-points): from 12 s (bands at 20 k-points) to 30 s (bands at 243 k-points) on 16 vCPUs (Intel Xeon), summing to 57 s.", "r²SCAN single point with density of states (12 atoms, 75 k-points, 600-point k-mesh for the density of states): 17 s on 16 vCPUs (Intel Xeon).", "r²SCAN+SOC single point with density of states (12 atoms, 75 k-points, 600-point k-mesh for the density of states): 35 s on 16 vCPUs (AMD EPYC).", "r²SCAN+SOC single point with band energies (12 atoms, 75 k-points, bands at 14 k-points): 30 s on 16 vCPUs (Intel Xeon).", "Together these used 69 vCPU-minutes."]}}